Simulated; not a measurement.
{"step": "CH2NH* → CH2* + NH*", "face": "η₂-CuAl(001)", "about": "Part of a network of reactions for the thermal atomic layer deposition of CuAl on itself. The slab was cut from the crystal at rev-vdW-DF2's lattice (a = 12.064, b = 4.085, c = 6.914 Å), and is 11.3 Å thick, with its lowest 70% of atoms held and Al and Cu outermost. That cell is monoclinic, with β = 124.9°. In rev-vdW-DF2 it had the lowest surface energy of 43 endings of 6 low-index faces that aren't polar, each in its smallest cell, at chemical potentials midway between those of the film's equilibria with its two neighbouring solids. In rev-vdW-DF2's tests of this slab with Cl, CO and an adatom, a finer k-mesh than the energies' moved an energy of adsorption by up to 0.02 eV (1.6%), a wider cell (where the site was the same) by 0.01 eV (1.1%), and more held layers by 0.05 eV (3.6%), where the percentages are of those energies' mean size. The film is taken to be this form of the crystal, though it may grow in another, or be amorphous.", "method": "Plane-wave PAW DFT in our DFT code. rev-vdW-DF2 made the structures and vibrations, from starts that learned potentials proposed, and r²SCAN+rVV10, optB88-vdW and RPBE are single points on those structures. optB88-vdW is close kin to rev-vdW-DF2, so their agreement shows little, and RPBE has no dispersion, so it binds large fragments too weakly. A star marks what is adsorbed. Each fragment is alone in its cell on a clean face, where a film that grows is crowded and rough. Energies are electronic, with no zero-point energy unless they say so. The slab is Al60Cu55, with its lowest 80 atoms held, in a cell of 1.23 nm² by 27.5 Å, with a dipole correction. Its k-mesh is 2×2 shifted for structures and 3×3 shifted for energies, which are extrapolated from a Gaussian smearing of 0.2 eV. Each energy had a search for lower electronic states. rev-vdW-DF2's also tested for a magnet, and the other methods have spin only where it found one. Wavenumbers are with the slab held still, so by the reduced mass the stretch of a bond to one of its atoms is too low, by up to about half where that atom is much the lighter. Reactants and products are each at their lowest found, and apart, from runs that aren't among those timed here. Free molecules and solids were relaxed in rev-vdW-DF2 too, in cells and meshes of their own, and each method has one cutoff for them and the slab. Atoms count as bonded within 1.22 times the sum of their covalent radii plus 0.1 Å, and hollows of different stacking aren't told apart.", "search": "The learned potential PET-MAD began 18 scans and 40 guesses with the bonds half made, and refined the lowest, which it also tried at 24 other places. Another learned potential climbed from 32 copies of the lowest tops. DFT tried 4 of the lowest paths, and a lower one may exist. Moves between sites and conformers are taken to be faster than the step. One calculator jumped between all these structures, which is the likely cause of any warning on its trajectory's energy.", "known_errors": ["Against 15 barriers of small molecules on Ru, Rh, Ir and NiAl, derived from measurements (three are those of functionals that match molecular beams, one of them RPBE), the mean absolute error was 0.41 eV (46% of the mean size) in rev-vdW-DF2, 0.50 (55%) in r²SCAN+rVV10, 0.35 (39%) in optB88-vdW and 0.16 (18%) in RPBE. On average rev-vdW-DF2 put the 7 from the gas 0.56 eV (77%) too low, the 5 splittings on the surface 0.29 eV (31%) too low and the 3 recombinations 0.28 eV (22%) too high. In rev-vdW-DF2, 29 differences between them of over 0.2 eV (0.87 on average) were 58% off, and 86% had the right sign. So rev-vdW-DF2 missed our pass mark (0.2 eV and 25%, with differences under 50% off and 85% right in sign). RPBE met it. Trends between faces are barely tested. No measured case had a halogen, a precursor or a large ligand, or was on Mo or a silicide.", "A random 162 steps were searched again on PET-MAD alone, about three times as hard and from another seed. In rev-vdW-DF2 its top was over 0.1 eV lower (about 14% of a typical barrier) in 24, and that much higher in 11. Only 10 of the lower ones were converged saddles that lead to the products, and those were at most 0.5 eV lower.", "As a test of the program alone, VASP made r²SCAN+rVV10 single points on the same structures for 1099 steps of smaller fragments without spin. Its barriers differed from our DFT code's by a mean 0.004 eV (0.6% of their mean size), and by at most 0.03."], "outcome": "The top is a saddle that was converged on DFT's forces, with a negative curvature along its mode. DFT relaxations from its two sides gave the structures before and after it. Those could stop at 0.05 eV/Å, so either may be a shelf and no true minimum.", "top_above_the_reactants_eV": {"rev-vdW-DF2": 1.68, "r²SCAN+rVV10": 1.81, "optB88-vdW": 1.6, "RPBE": 1.66, "range": "0.21 eV, 12% of their mean size (0.21 eV without RPBE)"}, "top_above_the_free_molecule_eV": {"rev-vdW-DF2": -0.5, "r²SCAN+rVV10": -0.39, "optB88-vdW": -0.7, "RPBE": 0.16, "range": "0.86 eV, 197% of their mean size (0.31 eV without RPBE)", "signs": "differ, but only by RPBE's"}, "reaction_energy_eV": {"rev-vdW-DF2": 0.12, "r²SCAN+rVV10": 0.23, "optB88-vdW": -0.02, "RPBE": 0.07, "range": "0.25 eV, 227% of their mean size (0.25 eV without RPBE)", "signs": "too near zero to tell"}, "rates": {"about": "By transition-state theory, at kT/h over the highest in free energy of the top and the two sides, with no tunnelling, diffusion or count of equivalent paths. Where two fragments meet, a constant is per site, and is to be multiplied by both coverages. The adsorbate's atoms vibrate harmonically on a rigid slab, with imaginary modes and those under 50 cm⁻¹ raised to that, which understates the entropy of what is loosely bound.", "°C": [200, 300, 400], "forward": {"rev-vdW-DF2_zero_point_change_to_the_top_eV": -0.16, "rev-vdW-DF2_prefactor_over_the_top_at_300_°C_per_s": "3.8e+13", "log10_rate_constant_per_s": {"rev-vdW-DF2": [-2.8, 0.2, 2.3], "r²SCAN+rVV10": [-4.2, -1.0, 1.3], "optB88-vdW": [-1.9, 0.9, 2.9], "RPBE": [-2.6, 0.4, 2.5], "range": [2.3, 1.9, 1.6], "range_without_RPBE": [2.3, 1.9, 1.6]}}, "backward": {"rev-vdW-DF2_zero_point_change_to_the_top_eV": -0.03, "rev-vdW-DF2_prefactor_over_the_top_at_300_°C_per_s": "9.1e+12", "log10_rate_constant_per_s": {"rev-vdW-DF2": [-3.4, -0.5, 1.6], "r²SCAN+rVV10": [-3.6, -0.7, 1.4], "optB88-vdW": [-3.9, -0.9, 1.2], "RPBE": [-3.6, -0.7, 1.4], "range": [0.5, 0.4, 0.4], "range_without_RPBE": [0.5, 0.4, 0.4]}}, "from_the_gas": {"about": "Of an ideal gas that is trapped at every collision, and then either leaves or takes this step, on 15 sites a nm².", "collisions_per_site_and_s_at_10_Pa": [15000.0, 14000.0, 13000.0], "log10_chance_per_collision": {"rev-vdW-DF2": [0.0, 0.0, -0.2], "r²SCAN+rVV10": [-0.1, -0.3, -0.6], "optB88-vdW": [0.0, 0.0, 0.0], "RPBE": [-5.2, -4.9, -4.6], "range": [5.2, 4.9, 4.6], "range_without_RPBE": [0.1, 0.3, 0.6]}}}, "in_rev-vdW-DF2": {"apart": {"CH2NH*": "C to 1 Al; N to 2 Al", "CH2*": "C to 2 Al", "NH*": "N to 2 Al"}, "along_the_path": {"before": {"eV_against_the_top_on_the_structures_mesh": -1.64, "parting_C1–N4_Å": 1.51, "bonded": "C to 1 Al; N to 2 Al"}, "top": {"eV_against_the_top_on_the_structures_mesh": 0.0, "parting_C1–N4_Å": 2.51, "bonded": "C to 1 Al; N to 2 Al"}, "after": {"eV_against_the_top_on_the_structures_mesh": -1.26, "parting_C1–N4_Å": 3.2, "bonded": "C to 2 Al; N to 2 Al and 1 Cu"}}, "at_the_top": {"bonds_to_the_slab_Å": {"C1–Al(s)": [1.96], "N4–Al(s)": [1.89, 1.9]}, "own_bonds_Å": {"C1–H2": 1.1, "C1–H3": 1.1, "N4–H5": 1.03}, "bader_charge_e": -2.1, "bader_charges_e": {"C1": -0.81, "H2": 0.01, "H3": 0.03, "N4": -1.67, "H5": 0.35}, "work_function_eV": {"clean": 4.09, "with_it": 4.08}, "largest_move_of_a_slab_atom_Å": 0.7, "wavenumbers_cm-1": "283i 134 156 351 434 472 492 506 597 744 855 1313 2962 3056 3376", "structure_Å": "C1 0.00 0.00 1.87; H2 0.84 0.58 2.27; H3 -0.73 -0.25 2.65; N4 -1.81 1.67 1.39; H5 -1.94 2.05 2.34; Al(s) 0.05 -1.09 0.24; Al(s) -0.37 2.15 0.28; Al(s) -3.18 0.95 0.29"}}, "notes": ["No barrier was sought between the gas and its adsorbed state."], "run_times": ["a search for a fragment's poses with the learned potential PET-MAD (120 atoms): 367 s on 16 vCPUs (Intel Xeon).", "a search for a step's saddles with the learned potential PET-MAD (120 atoms): 2,242 s on 16 vCPUs (Intel Xeon).", "rev-vdW-DF2 search for a saddle and its ends in our DFT code, with the learned potential PET-MAD choosing the steps, 2 runs (120 atoms): 733 to 3,218 s each on 16 vCPUs (AMD EPYC, Intel Xeon).", "rev-vdW-DF2 relaxation of a slab in our DFT code (115 atoms): 109 s on 16 vCPUs (Intel Xeon).", "rev-vdW-DF2 single point on a slab in our DFT code, with a search for lower electronic states, 3 runs (115 to 120 atoms): 61 to 1,337 s each on 16 vCPUs (AMD EPYC, Intel Xeon).", "r²SCAN+rVV10 single point on a slab in our DFT code, with a search for lower electronic states, 2 runs (115 to 120 atoms): 171 to 407 s each on 16 vCPUs (AMD EPYC, Intel Xeon).", "optB88-vdW single point on a slab in our DFT code, with a search for lower electronic states, 2 runs (115 to 120 atoms): 62 to 266 s each on 16 vCPUs (AMD EPYC, Intel Xeon).", "RPBE single point on a slab in our DFT code, with a search for lower electronic states, 2 runs (115 to 120 atoms): 43 to 197 s each on 16 vCPUs (AMD EPYC, Intel Xeon).", "searches for saddles and their ends with a learned potential, and not DFT (120 atoms): 13 s on one shared H100.", "rev-vdW-DF2 force constants of an adsorbate by finite differences in our DFT code (120 atoms): 702 s on 16 vCPUs (AMD EPYC)."]}